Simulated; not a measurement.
{"formula": "Li2Ba3UO6", "space_group": "C2/m", "property": "orbital make-up of the electronic states", "method": {"name": "r²SCAN+U (U = 1 eV on uranium), with Löwdin's projections of the states", "program": "dft", "known_error": "We haven't tested it with a U on an f shell, and without a U another choice of orbitals often changes a share by 10 to 60% of itself, and typically moves a centre by 0.1 eV, or by 0.3 for an early metal's d and 0.7 for a metal's p."}, "notes": ["The DFT code projects the states on free atoms' orbitals, made orthogonal by Löwdin's method, and our own script averages over energy, so counts and shares are approximate.", "A shell's centre is the mean energy of the middle 80% of its filled states, over all its element's atoms, and its marks are the means around their 10% and 90% points. Its count includes its share of the bonds, so a formally empty shell has one too.", "What a shell has below the lowest energy that is counted, as in the 2s bands of N, O and F, is left out, so its count can be short.", "Energies are from the Fermi level, and states are counted down to −12 eV, or −17 for Ba 5p. A shell may have gaps between its marks, so its centre is a mean and needn't be a level. Weight in a distant band can pull a mark far out, and the centre too.", "The U lowers the filled states of the shell that it acts on and raises the empty ones, so these figures depend on its size.", "In reality the 5f states of U are much changed by spin–orbit coupling and by correlation, which are left out, so their figures are only a rough guide.", "Densities of states are of both spins, and are converged to about 5%, except beside narrow peaks and in dips. Those at the Fermi level are averaged over about 0.1 eV, so beside a steep edge they take in its tail.", "The empty d shell of Ba is projected on for the shares, and not for the counts.", "The d shells of Ba and U are wide enough to take in part of the neighbours' states, so their weight in the filled states and at the Fermi level can be too high.", "These states are calculated without spin–orbit coupling, which would split Ba 5p.", "The remaining notes are on the crystal's structure and ground state.", "The ground state's moments on uranium are the spins alone, without the orbital moments that spin–orbit coupling brings. The real moments on uranium, and their order, may be quite different, or they may vanish.", "r²SCAN+U can choose the wrong magnetic order, or give one to a crystal that really has none."], "caution": "Some of these results are doubtful; see the notes after them.", "structure": {"cell": {"a": 10.452, "b": 6.013, "c": 7.126, "beta": 90.36}, "sites": [["Li", "4i", 0.3362, 0, 0.2287], ["Ba", "2a", 0, 0, 0], ["Ba", "4i", 0.3358, 0, 0.6433], ["U", "2c", 0, 0, 0.5], ["O", "4i", 0.1744, 0, 0.3415], ["O", "8j", 0.0715, 0.2497, 0.6902]], "relaxed_in": "r²SCAN+U (U = 1 eV on uranium)", "starting_structure": "a calculated one from the Alexandria database"}, "values": {"filled_shells": {"Ba 5p": {"electrons_per_atom": 5.9, "centre_eV": -14.02, "lower_mark_eV": -14.3, "upper_mark_eV": -13.7}, "U 6d": {"electrons_per_atom": 1.6, "centre_eV": -5.19, "lower_mark_eV": -5.6, "upper_mark_eV": -4.6}, "U 5f": {"electrons_per_atom": 2.6, "centre_eV": -2.94, "lower_mark_eV": -4.5, "upper_mark_eV": -1.3}, "O 2p": {"electrons_per_atom": 5.0, "centre_eV": -4.2, "lower_mark_eV": -5.4, "upper_mark_eV": -3.0}}, "states_at_the_fermi_level_per_eV_per_atom": 0.069, "mean_states_per_eV_per_atom_in_ranges_from_the_fermi_level": {"−1.5 to 0 eV": 0.11, "−0.3 to 0 eV": 0.065, "0 to 0.3 eV": 0.11, "0 to 1.5 eV": 0.17}, "shares_at_the_fermi_level_percent": {"Ba 5d": 47, "O 2p": 6, "U 5f": 4, "U 6d": 1, "the rest": 43}, "states_at_the_fermi_level_per_eV_per_atom_of_its_element": {"Ba 5d": 0.13, "U 6d": 0.005, "U 5f": 0.031, "O 2p": 0.009}}, "ground_state": {"method": "r²SCAN+U", "program": "dft", "energy_above_hull_meV_per_atom": 56, "magnetic_order": "antiferromagnetic"}, "notes_on_the_results": {"notes": ["Within 1.5 eV of the Fermi level the density of states, per eV and atom and averaged over about 0.1 eV, is highest (0.47) at −1.30 eV. It stays above half of that from −1.38 to −1.23 eV. Unaveraged, it is under 0.002, as in a gap or a very light band, from about −1.28 to −0.93 eV.", "The rest of the states lies in shells that aren't named, such as most elements' outer s, or in no orbital, as between the atoms. At the Fermi level it is so large that the named shells are a poor description. Most metals' empty p shells aren't projected on, so their neighbours' counts and shares take in part of that weight.", "The remaining notes are on the crystal's structure and ground state.", "The crystal's relaxation began in space group P-3m1 with 12 atoms in the primitive cell, and didn't keep that symmetry.", "The electrons with a U may settle in several states, and this is the lowest that a search found in this cell.", "The crystal comes out as a metal with its U, which suits insulators: a U favours moments, and an order of charges or orbitals that would open a gap can be missed."]}, "run_times": {"this_property": ["r²SCAN+U single point with density of states, 2 runs (24 atoms, 7×7×7 k-mesh, 13×13×13 k-mesh for the density of states, spin-polarised): 9.4 to 13 min each on 16 vCPUs (Intel Xeon).", "Of these, the runs added for the analysis of the shells (methods run: r²SCAN+U) used 3.4 vCPU-hours.", "Of these, the runs added for the analysis of the Fermi level (methods run: r²SCAN+U) used 2.5 vCPU-hours.", "A calculation may also rest on runs that weren't added for it."]}}